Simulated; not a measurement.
{"formula": "CuGeAsSe", "space_group": "R3m", "property": "relaxed structure and formation energy", "method": {"name": "r²SCAN", "program": "dft", "known_error": "On compounds other than oxides and halides in our tests, it missed measured formation enthalpies by 0.06 eV per atom and volumes by 1.6% on average. Its competing phases and elements may have used any of our builds. Put on one zero, their energies agreed within 0.13 meV per atom in nine of ten, but about one magnetic run in fifty ended in another state."}, "notes": ["A learned potential took the relaxation's first steps, and DFT finished it. No distortion of lower symmetry was looked for, except any that an order of spins or orbitals brings, so the crystal may be unstable against one.", "The hull is built from a list of measured and predicted phases of these elements, in the same method. Most of those were relaxed by a learned potential and then loosely by DFT, which in a few left the potential's cell as it was.", "In our tests the cohesive energies of 22 transition metals missed by 0.4 eV per atom on average, and a compound carries its elements' errors in proportion.", "The states at the Fermi level are averaged over about 0.1 eV.", "Our list of phases has no other structure of this formula, so none was compared.", "r²SCAN puts Cu's and Ag's filled d levels too high, so such a compound's gap is typically 0.6 to 1.1 eV too narrow, and can close."], "structure": {"cell": {"a": 3.948, "c": 19.324}, "sites": [["Cu", "3a", 0, 0, 0], ["Ge", "3a", 0, 0, 0.4908], ["As", "3a", 0, 0, 0.8779], ["Se", "3a", 0, 0, 0.3682]], "relaxed_in": "r²SCAN", "before_relaxation": {"source": "a calculated one from the Alexandria database", "space_group": "R3m", "cell": {"a": 4.006, "c": 19.518}, "sites": [["Cu", "3a", 0, 0, 0], ["Ge", "3a", 0, 0, 0.49], ["As", "3a", 0, 0, 0.8771], ["Se", "3a", 0, 0, 0.3662]]}}, "values": {"formation_energy_eV_per_atom": -0.192, "energy_above_hull_meV_per_atom": 0, "cohesive_energy_eV_per_atom": 3.48, "band_gap_eV": 0.0, "states_at_fermi_level_per_eV_per_atom": 0.12, "unenhanced_sommerfeld_coefficient_mJ_per_K2_per_mol_of_atoms": 0.28, "density_g_per_cm3": 5.54, "volume_Å3_per_atom": 21.74, "magnetic_order": "none", "dimensions_of_bonding": 3, "is_polar": true, "nearest_neighbours_Å": {"Cu–As": 2.36, "Ge–Se": 2.37}, "neighbours": {"Cu": "1 As at 2.36 Å and 3 Se at 2.38 Å [CuAsSe₃ tetrahedron]", "Ge": "1 Se at 2.37 Å and 3 As at 2.51 Å [GeSeAs₃ tetrahedron, angles 104 to 115°]", "As": "1 Cu at 2.36 Å and 3 Ge at 2.51 Å", "Se": "1 Ge at 2.37 Å and 3 Cu at 2.38 Å"}, "shortest_distances_of_other_pairs_Å": {"Cu–Ge": 3.8, "Cu–Cu": 3.95, "Ge–Ge": 3.95}, "lowest_mixture_of_other_formulas": [{"formula": "Cu3GeSe4", "space_group": "I-42m", "share_of_atoms": 0.5, "formation_energy_eV_per_atom": -0.312, "structure_is_from": "OQMD"}, {"formula": "CuGe2As3", "space_group": "Cc", "share_of_atoms": 0.375, "formation_energy_eV_per_atom": -0.064, "structure_is_from": "Alexandria"}, {"formula": "GeAs", "space_group": "C2/m", "share_of_atoms": 0.125, "formation_energy_eV_per_atom": -0.061, "structure_is_from": "the Materials Project"}], "energy_above_that_mixture_meV_per_atom": -4}, "notes_on_the_results": {"notes": ["Through its 1 As and 3 Se, Cu shares corners with 6 Cu (Cu–Se–Cu 112°) and 6 Ge. Through its 3 As and 1 Se, Ge shares corners with 6 Cu and 6 Ge (Ge–As–Ge 104°).", "The formation energy is relative to fcc Cu, diamond Ge, black As (not its usual form) and trigonal Se.", "The relaxed crystal is itself among the listed phases, one from Alexandria.", "No moments survive from a start with parallel spins.", "It has no gap, as the valence and conduction bands overlap, by at least 0.36 eV."]}, "run_times": {"relaxation_and_ground_state": ["The learned potential PET-MAD, first guess at the structure, which DFT may not use (4 atoms): 11 s on 4 vCPUs (Intel Xeon).", "r²SCAN single point, 3 runs (4 atoms): from 5 s (392 k-points, light settings) to 20 s (392 k-points, spin-polarised, light settings) on 4 vCPUs, summing to 33 s.", "r²SCAN relaxation (4 atoms, 500 k-points, 7 steps): 31 s on 4 vCPUs (Intel Xeon Platinum 8375C).", "r²SCAN relaxation (4 atoms, 2,916 k-points, 7 steps): 26 s on 16 vCPUs (AMD EPYC).", "r²SCAN single point with band energies, 3 runs (4 atoms, 500 k-points): from 9 s (bands at 8 k-points) to 2.0 min (bands at 836 k-points) on 4 vCPUs, summing to 2.3 min.", "Together these used 21 vCPU-minutes."]}}